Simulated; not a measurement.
{"formula": "Sc2PtAl3", "space_group": "P6_3/mmc", "property": "a calculation that gave no result", "of": {"calculation": "magnetocrystalline anisotropy", "settings": {"functional": "r2SCAN", "self-consistent": false}}, "method": {"name": "magnetocrystalline anisotropy, for the crystal as relaxed in r²SCAN", "program": "dft"}, "caution": "The crystal's structure or ground state is in some doubt; see the notes after the results.", "structure": {"cell": {"a": 5.326, "c": 8.437}, "sites": [["Sc", "4f", "1/3", "2/3", 0.0634], ["Pt", "2a", 0, 0, 0], ["Al", "6h", 0.8314, 0.6628, 0.25]], "relaxed_in": "r²SCAN", "starting_structure": "a calculated one from the Open Quantum Materials Database"}, "ground_state": {"method": "r²SCAN", "program": "dft", "energy_above_hull_meV_per_atom": 0, "magnetic_order": "ferromagnetic"}, "notes_on_the_results": {"notes": ["The anisotropy is not settled, since the spins' response to spin–orbit coupling could not be solved.", "The remaining notes are on the crystal's structure and ground state.", "DFT often gives a metal weak moments that the real one lacks, so this one's may not be real."]}, "run_times": {"this_calculation": ["r²SCAN single point with force-theorem magnetic anisotropy, stopped by an error (12 atoms, 245 k-points, spin-polarised): 25 s on 16 vCPUs (AMD EPYC)."]}}